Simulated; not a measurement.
{"formula": "La4PdGa3", "space_group": "Pmm2", "property": "relaxed structure and formation energy", "method": {"name": "r²SCAN", "program": "dft", "known_error": "On alloys and other crystals with few anions or none in our tests, it missed measured formation enthalpies by 0.05 eV per atom and volumes by 1.5% on average. Its competing phases and elements may have used any of our builds. Put on one zero, their energies agreed within 0.13 meV per atom in nine of ten, but about one magnetic run in fifty ended in another state."}, "notes": ["A learned potential took the relaxation's first steps, and DFT finished it. No distortion of lower symmetry was looked for, except any that an order of spins or orbitals brings, so the crystal may be unstable against one.", "In our tests the cohesive energies of 22 transition metals missed by 0.4 eV per atom on average, and a compound carries its elements' errors in proportion.", "The states at the Fermi level are averaged over about 0.1 eV.", "A label such as La1 counts that element's sites, in the structure's order.", "The formation energy is relative to double hcp La, fcc Pd (ferromagnetic in r²SCAN, unlike the real metal; the moments lower that metal by about 10 meV per Pd atom) and α-Ga.", "Our list of phases has no other structure of this formula, so none was compared."], "values": {"formation_energy_eV_per_atom": -0.693, "energy_above_hull_meV_per_atom": 35, "cohesive_energy_eV_per_atom": 4.24, "band_gap_eV": 0.0, "states_at_fermi_level_per_eV_per_atom": 0.68, "unenhanced_sommerfeld_coefficient_mJ_per_K2_per_mol_of_atoms": 1.6, "density_g_per_cm3": 6.63, "volume_Å3_per_atom": 27.29, "magnetic_order": "antiferromagnetic", "kind_of_order_is_decided_in_this_method": true, "net_moment_μB_per_formula_unit": 0.0, "dimensions_of_bonding": 3, "is_polar": true, "nearest_neighbours_Å": {"Pd–Ga": 2.66, "Ga–Ga": 2.67, "La–Pd": 3.01, "La–Ga": 3.16}, "neighbours": {"La1": "1 Pd at 3.01 Å, 6 Ga (4 at 3.28 and 2 at 3.32 Å) and 6 La at 3.89 Å", "La2": "2 Pd at 3.21 Å, 5 Ga (4 at 3.24 and 1 at 3.29 Å) and 6 La (2 at 3.70 and 4 at 4.02 Å)", "La3": "7 Ga (1 at 3.23, 4 at 3.26 and 2 at 3.27 Å) and 6 La (2 at 3.89 and 4 at 4.02 Å)", "La4": "3 Ga (1 at 3.16 and 2 at 3.20 Å), 4 Pd at 3.24 Å and 6 La (2 at 3.70 and 4 at 3.89 Å)", "Pd": "2 Ga at 2.66 Å (110° apart) and 7 La (1 at 3.01, 2 at 3.21 and 4 at 3.24 Å)", "Ga1 and Ga3": "2 Ga at 2.67 Å (110° apart) and 7 La at 3.16 to 3.32 Å", "Ga2": "2 Pd at 2.66 Å (110° apart) and 7 La (2 at 3.20, 1 at 3.23 and 4 at 3.24 Å)"}, "lowest_mixture_of_other_formulas": [{"formula": "LaGa", "space_group": "Cmcm", "share_of_atoms": 0.75, "formation_energy_eV_per_atom": -0.69, "structure_is_from": "the Materials Project"}, {"formula": "LaPd", "space_group": "Cmcm", "share_of_atoms": 0.25, "formation_energy_eV_per_atom": -0.844, "structure_is_from": "the Materials Project"}], "energy_above_that_mixture_meV_per_atom": 35}, "structure": {"cell": {"a": 4.362, "b": 4.56, "c": 10.976}, "sites": [["La", "1a", 0, 0, 0], ["La", "1b", 0, 0.5, 0.4801], ["La", "1c", 0.5, 0, 0.7069], ["La", "1d", 0.5, 0.5, 0.2077], ["Pd", "1a", 0, 0, 0.2742], ["Ga", "1b", 0, 0.5, 0.7803], ["Ga", "1c", 0.5, 0, 0.4124], ["Ga", "1d", 0.5, 0.5, 0.9198]], "relaxed_in": "r²SCAN", "before_relaxation": {"source": "a calculated one from the Alexandria database", "space_group": "Pmm2", "cell": {"a": 4.375, "b": 4.519, "c": 11.045}, "sites": [["La", "1a", 0, 0, 0], ["La", "1b", 0, 0.5, 0.4836], ["La", "1c", 0.5, 0, 0.7058], ["La", "1d", 0.5, 0.5, 0.2075], ["Pd", "1a", 0, 0, 0.2742], ["Ga", "1b", 0, 0.5, 0.7794], ["Ga", "1c", 0.5, 0, 0.4152], ["Ga", "1d", 0.5, 0.5, 0.9213]]}}, "notes_on_the_results": {"notes": ["The hull is built from a list of measured and predicted phases of these elements, in the same method. Most of those were relaxed by a learned potential and then loosely by DFT, which in a few left the potential's cell as it was. Unlike the crystal, the competing phases and elements weren't searched for opposed orders of spins that no one atom holds, which could lower some of them.", "The relaxed crystal is itself among the listed phases, one from Alexandria.", "Each spin is spread over several atoms or lies between them. The spin density's absolute value adds up to 0.48 μB per formula unit, and the moments within atomic spheres, without their signs, to 0.08. The state that counts as parallel spins has a net moment of 0.32 μB per formula unit. DFT often gives a metal weak moments that the real one lacks, so this one's may not be real."]}, "run_times": {"relaxation_and_ground_state": ["The learned potential PET-MAD, first guess at the structure, which DFT may not use (8 atoms): 10 s on 4 vCPUs (AMD EPYC).", "r²SCAN single point, 7 runs (8 atoms): from 12 s (168 k-points, light settings) to 57 s (168 k-points, spin-polarised, light settings) on 4 vCPUs (AMD EPYC), summing to 4.3 min.", "r²SCAN single point, 5 runs (spin-polarised): from 31 s (16 atoms, 84 k-points, light settings) to 70 s (16 atoms, 72 k-points, light settings) on 16 vCPUs (AMD EPYC), summing to 4.2 min.", "r²SCAN relaxation, 2 runs (8 atoms, 196 k-points, spin-polarised): 78 s (7 steps) and 93 s (8 steps) on 16 vCPUs (AMD EPYC).", "r²SCAN single point, 20 runs (spin-polarised): from 28 s (16 atoms, 36 k-points, light settings) to 8.8 min (16 atoms, 216 k-points) on 4 vCPUs (Intel Xeon), summing to 64 min.", "r²SCAN single point, 3 runs (16 atoms, 216 k-points, spin-polarised): 1.7 to 3.9 min each on 16 vCPUs (Intel Xeon), summing to 9.3 min.", "r²SCAN single point with band energies (16 atoms, 216 k-points, bands at 119 k-points, spin-polarised): 3.9 min on 16 vCPUs (Intel Xeon).", "Together these used 10 vCPU-hours."]}}